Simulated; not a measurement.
{"formula": "Zr2Nb4In3C3", "space_group": "C2/c", "property": "a calculation that gave no result", "of": {"calculation": "a search for hops in a learned potential", "settings": {"ion": "Nb", "by": "interstitial"}}, "method": {"name": "a search for hops in a learned potential, for the crystal as relaxed in r²SCAN", "program": "UPET 0.3.1, and the DFT code"}, "structure": {"cell": {"a": 9.673, "b": 5.587, "c": 15.02, "beta": 102.51}, "sites": [["Zr", "8f", 0.0507, 0.0817, 0.9091], ["Nb", "8f", 0.11, 0.4116, 0.0799], ["Nb", "8f", 0.2255, 0.4191, 0.4201], ["In", "4e", 0, 0.5579, 0.25], ["In", "8f", 0.1801, 0.096, 0.2514], ["C", "4c", 0.25, 0.25, 0], ["C", "8f", 0.0851, 0.2546, 0.5]], "relaxed_in": "r²SCAN", "starting_structure": "a calculated one from the Open Quantum Materials Database"}, "ground_state": {"method": "r²SCAN", "program": "dft", "energy_above_hull_meV_per_atom": 0, "magnetic_order": "none"}, "notes_on_the_results": {"notes": ["No barrier is given for interstitial Nb, since parts of the hops' paths, joined where the Nb rests on the way, seem to cross the crystal in at least one direction at about 0.88 eV in the learned potential's smaller cell, against 1.12 by whole hops, and the search didn't follow that up. So DFT had no sound path to calculate. The search ran in the learned potential PET-MAD, in a supercell of 72 atoms that repeats every 9.7 Å, with the crystal's lattice held. The interstitial and its saddles were then relaxed again in a cell of 288 atoms (17.0 Å), whose energies are given. The interstitial can rest in several forms. Form A is at (0.25, 0.17, 0.25), with 4 In at 2.62 to 2.66 Å, 4 Zr at 3.55 to 3.64 Å, 6 C at 3.81 to 4.44 Å and 4 Nb at 2.95 to 2.99 Å (2 atoms of In have moved up to 2.3 Å). Form B, which is 0.01 eV lower, is at (0.00, 0.44, 0.25), with 3 In at 2.58 to 2.75 Å, 2 more In at 3.02 to 3.52 Å, 4 Zr at 3.62 to 3.67 Å, 6 C at 3.80 to 4.42 Å and 4 Nb at 2.93 to 2.96 Å (2 atoms of In have moved up to 2.0 Å). Form C, which is 0.44 eV higher, is at (0.36, 0.41, 0.25), with 4 In at 2.55 to 2.85 Å, 2 Zr at 2.80 Å and 2 Nb at 3.04 Å (1 atom of In has moved 1.6 Å). Form D, which is 0.44 eV higher, is at (0.07, 0.13, 0.25), with 4 In at 2.55 to 2.86 Å, 2 Zr at 2.79 Å and 2 Nb at 3.05 Å (1 atom of In has moved 1.6 Å). Form F, which is 0.63 eV higher, is at (0.45, 0.42, 0.07), with 3 C at 2.15 to 2.22 Å, 2 Zr at 2.77 to 3.06 Å, 1 In at 3.01 Å and 8 Nb at 2.94 to 3.26 Å (2 atoms of In and Zr have moved up to 2.5 Å). Form H, which is 0.03 eV lower, is at (0.21, 0.73, 0.30), with 3 In at 2.49 to 2.59 Å, 1 Zr at 2.76 Å, 1 C at 3.01 Å and 2 Nb at 2.62 Å. Form I, which is 0.02 eV lower, is at (0.33, 0.23, 0.30), with 3 In at 2.48 to 2.59 Å, 1 Zr at 2.73 Å, 1 C at 3.03 Å and 2 Nb at 2.63 Å. Form E is 0.46 eV higher and G is 1.01 eV higher. Energies are counted from the interstitial's lowest form. The interstitial's lowest hops are one from form I to form I, of 3.35 Å, with its saddle at 0.19 eV (1.53 in the smaller cell); one from form H to form H, of 3.37 Å, at 0.20 eV (1.47 in the smaller cell); one from form I to form D, of 3.62 Å, at 0.54 eV (1.32 in the smaller cell); one from form H to form B, of 3.25 Å, at 0.55 eV (1.11 in the smaller cell); one from form I to form A, of 0.94 Å, at 0.60 eV (1.34 in the smaller cell). Of 80 candidate hops, 45 were followed to a saddle. The search dropped 6 of the 80 beforehand, for lying over about 5 eV halfway or for sliding to another resting place. As the potential relaxes them, without DFT, the hops that it followed to a saddle cross the crystal along b at 0.19 eV, which fails a check and may be far off. That figure doesn't count as a value. Every barrier, place, length and energy here, but the perfect crystal's, comes from structures that the learned potential relaxed and DFT didn't. Fixed settings of the search for hops, unless a run says otherwise: BFGS relaxes the defect's forms to 0.015 eV/Å or for 150 steps, whichever comes first. Each hop is first relaxed halfway along, in up to 5 of the roomiest ways past the atoms in between. Only hops that may bear on a barrier, and a few more, get a band, by one of those ways. Another way gets one only if its middle lies below that band's top, so a lower way can be missed. A band starts with 5 to 9 images between its ends, and has springs of 1 eV/Å² and the improved tangent. FIRE moves it to 0.3 eV/Å or for 25 steps, and then, with its top image climbing and looser limits for the others, to 0.04 eV/Å or for 80 steps. A band that passes a resting place is split there. A top image that hasn't settled is then moved on its own, by BFGS. A hop is given up if its ends relax to other places, if over 0.12 eV/Å is left on its top image, or if an atom jumps over 2.2 Å between images. In a larger cell BFGS relaxes each form and saddle to 0.01 eV/Å or for 110 steps, with a saddle kept from moving along its unstable mode, or along its band if none is found. It counts as lost there if its fastest atom's distance to one of its 4 nearest neighbours changes by over 0.3 Å. Any band still running 120 minutes into the search is stopped, and so is any relaxation at 180 minutes. Fixed settings of the denser bands in PET-MAD: up to 12 hops that still have no saddle, and may decide the easiest path or the barrier that was asked for, get such bands from two starts, and keep the lower. Those have 7 to 35 images between their ends, whatever number the run has set, and springs of 5 eV/Å². FIRE moves them whole for up to 250 steps, and only then do their top images climb, by BFGS. They are given up 220 minutes into the search, and in this potential the search's other two limits on time are 180 minutes longer than usual. Within one search, any second potential only recalculates the energies, with no atom moved, and its figures aren't given here."]}, "run_times": {"this_calculation": ["The learned potential PET-MAD, relaxations and nudged elastic bands for an interstitial's hops, then single points of the smaller cell in PET-OMat (73 atoms, at least 45 paths, minima and saddles relaxed again with 289 atoms): 5.2 h on 16 vCPUs (AMD EPYC)."]}}